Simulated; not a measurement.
{"formula": "Sr2PdAu3As4", "space_group": "P-4m2", "property": "electric field gradients and quadrupole couplings", "method": {"name": "r²SCAN", "program": "dft", "known_error": "These runs use's own PAW data, which differ from the ground state's."}, "notes": ["The gradients are for atoms at rest. Vzz is the tensor's principal value of largest size. A coupling is the size of eQVzz/h, for the isotope's tabulated quadrupole moment Q (Stone, IAEA, INDC(NDS)-0833, 2021). A site's number counts its element's sites in the structure's order.", "Spin–orbit coupling is left out, which can move the gradients at and beside Au. In our tests it moved some heavy elements' by next to nothing, and Bi's in Bi₂Se₃ by over half."], "caution": "Some of these results are doubtful; see the notes after them.", "structure": {"cell": {"a": 4.543, "c": 10.491}, "sites": [["Sr", "2g", 0, 0.5, 0.2458], ["Pd", "1a", 0, 0, 0], ["Au", "1b", 0.5, 0.5, 0], ["Au", "2g", 0, 0.5, 0.6321], ["As", "1c", 0.5, 0.5, 0.5], ["As", "1d", 0, 0, 0.5], ["As", "2g", 0, 0.5, 0.873]], "relaxed_in": "r²SCAN", "starting_structure": "a calculated one from the Alexandria database"}, "values": {"sites": {"Sr": {"Vzz_1e21_V_per_m2": -0.48, "asymmetry": 0.3, "isotope": "87Sr", "quadrupole_coupling_size_MHz": 3.52, "highest_NQR_line_MHz": 0.582}, "Pd": {"Vzz_1e21_V_per_m2": null}, "Au1": {"Vzz_1e21_V_per_m2": 2.04, "asymmetry": 0.0, "Vzz_axis": "along c", "isotope": "197Au", "quadrupole_coupling_size_MHz": 27.0, "highest_NQR_line_MHz": 13.5}, "Au2": {"Vzz_1e21_V_per_m2": -9.9, "asymmetry": 0.06, "Vzz_axis": "along c (towards a neighbouring As)", "isotope": "197Au", "quadrupole_coupling_size_MHz": 131, "highest_NQR_line_MHz": 65.5}, "As1": {"Vzz_1e21_V_per_m2": -13.4, "asymmetry": 0.0, "isotope": "75As", "quadrupole_coupling_size_MHz": 101, "highest_NQR_line_MHz": 50.3}, "As2": {"Vzz_1e21_V_per_m2": -13.0, "asymmetry": 0.0, "isotope": "75As", "quadrupole_coupling_size_MHz": 98.0, "highest_NQR_line_MHz": 49.0}, "As3": {"Vzz_1e21_V_per_m2": -5.33, "asymmetry": 0.18, "isotope": "75As", "quadrupole_coupling_size_MHz": 40.1, "highest_NQR_line_MHz": 20.2}}}, "ground_state": {"method": "r²SCAN", "program": "dft", "energy_above_hull_meV_per_atom": 127, "magnetic_order": "none"}, "notes_on_the_results": {"notes": ["In 10²¹ V/m², Vzz comes out as +1.49 (asymmetry 0.00) at Pd. That isn't given as a value, since it's what is left of large parts that cancel, on which our codes have disagreed.", "By Löwdin's projections in the DFT code, Au1's d orbitals hold 9.64 electrons, and dxy + dx²−y² − (dxz + dyz)/2 − dz² is +0.02, with z along the axis of Vzz; Au2's d orbitals hold 9.56 electrons, and dxy + dx²−y² − (dxz + dyz)/2 − dz² is +0.01, with z along the axis of Vzz. These counts move charge from anions to cations, so they compare only between sites with like neighbours, and to about 0.03 electron. A positive imbalance makes Vzz more positive, but uneven p orbitals, which aren't counted, often outweigh it.", "The gradient at Au1 and Au2 is less sure than the known error says. Those of linear gold(I) were 11 to 38% too small, and those of square-planar gold(III) up to 1.9 mm/s off, most of all where the measured one is near zero.", "At Sr, As1, As2 and As3, a coarser mesh of k-points may change the gradient by up to a quarter, or by 0.04 × 10²¹ V/m² where it is small."]}, "run_times": {"this_property": ["r²SCAN single point with electric field gradients (10 atoms, 1,800 k-points): 4.2 min on 4 vCPUs (Intel Xeon).", "r²SCAN single point with electric field gradients on a coarser k-mesh as a check (10 atoms, 864 k-points): 50 s on 4 vCPUs (Intel Xeon).", "r²SCAN single point (10 atoms, 384 k-points): 90 s on 4 vCPUs (Intel Xeon).", "Together these used 26 vCPU-minutes."]}}